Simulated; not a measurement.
{"formula": "ErAl3C3", "space_group": "P6_3/mmc", "property": "elastic stiffness", "method": {"name": "r²SCAN, from the stresses under strains of about 1% with the atoms relaxed, at 0 K", "program": "our DFT code", "known_error": "In our tests of r²SCAN on semiconductors and insulators without moments, the bulk modulus was typically 6% from the measured one (167 crystals), and the shear modulus 4%, mostly too high (57)."}, "notes": ["The constants are the independent ones, in Voigt's notation, with x along a and y in the plane of a and b.", "The first three moduli are a polycrystal's, as Hill's means of Reuss's and Voigt's bounds, and they give the sound speeds and the Debye temperature. The hydrostatic bulk modulus is a single crystal's, in the limit of zero pressure. The minimum conductivity is Cahill's estimate of what vibrations alone would carry in the same solid fully disordered, at high temperature, and isn't the crystal's.", "An elastically stable crystal can still have unstable vibrations.", "With 4f held in the core, any softening from those electrons' order or their response to a strain is left out. In our tests on 19 such crystals of trivalent lanthanides, eight of them elements, the bulk modulus was typically 4% from the measured one.", "The remaining notes are on the crystal's structure and ground state.", "Er is calculated as trivalent, with its 4f electrons held in the core, so their moment and levels are left out. Its PAW file is pslibrary's, regenerated with an added f projector that was set by agreement with VASP."], "caution": "The crystal's structure or ground state is in some doubt; see the notes after the results.", "values": {"bulk_modulus_GPa": 172, "shear_modulus_GPa": 151, "young_modulus_GPa": 350, "poisson_ratio": 0.16, "elastically_stable": true, "elastic_constants_GPa": {"C11": 377, "C12": 86.8, "C13": 69.6, "C33": 341, "C44": 160}, "density_g_per_cm3": 5.48, "hydrostatic_bulk_modulus_GPa": 171, "bulk_modulus_bounds_GPa": [171, 172], "shear_modulus_bounds_GPa": [150, 151], "universal_anisotropy_index": 0.02, "bulk_over_shear_modulus": 1.14, "young_moduli_along_x_y_z_GPa": [348, 348, 320], "linear_compressibilities_along_x_y_z_per_TPa": [1.83, 1.83, 2.19], "longitudinal_sound_speed_km_per_s": 8.25, "transverse_sound_speed_km_per_s": 5.25, "mean_sound_speed_km_per_s": 5.77, "debye_temperature_K": 744, "minimum_lattice_thermal_conductivity_W_per_m_K": 2.0}, "structure": {"cell": {"a": 3.405, "c": 17.172}, "sites": [["Er", "2a", 0, 0, 0], ["Al", "2c", "1/3", "2/3", 0.25], ["Al", "4f", "1/3", "2/3", 0.6333], ["C", "2d", "1/3", "2/3", 0.75], ["C", "4f", "1/3", "2/3", 0.092]], "relaxed_in": "r²SCAN", "starting_structure": "a calculated one from the Materials Project"}, "ground_state": {"method": "r²SCAN", "program": "our DFT code", "energy_above_hull_meV_per_atom": 0, "magnetic_order_without_4f_moments": "none"}, "notes_on_the_results": {"notes": ["The remaining notes are on the crystal's structure and ground state.", "In r²SCAN, a gap as narrow as this crystal's is often half the real one, or less."]}, "run_times": {"this_property": ["Our DFT code, r²SCAN relaxation in a fixed cell for the elastic constants, 4 runs (14 atoms, 1,600 k-points): from 16 s (3 steps) to 1.7 min (6 steps) on 16 vCPUs (AMD EPYC), summing to 3.8 min."]}}